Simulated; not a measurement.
{"formula": "Ba6Au3IBr2", "space_group": "C2/m", "property": "Mössbauer parameters", "of": {"nucleus": "197Au"}, "method": {"name": "r²SCAN+rVV10", "program": "dft", "known_error": "Those of linear gold(I) were 11 to 38% too small, and those of square-planar gold(III) up to 1.9 mm/s off, most of all where the measured one is near zero."}, "notes": ["Spin–orbit coupling is left out, which can move the gradients at and beside Au and I. In our tests it moved some heavy elements' by next to nothing, and Bi's in Bi₂Se₃ by over half.", "Where the asymmetry is near 1, the signs and Vzz's axis say little.", "The line was fitted to shifts from −1.47 to +2.45 mm/s, so one outside that range may be further off.", "The remaining notes are on the crystal's structure and ground state.", "The ground state's two gaps alone don't show whether spin–orbit coupling has inverted the bands."], "values": {"sites": {"Au1": {"isomer_shift_mm_per_s": null, "quadrupole_splitting_mm_per_s": -0.73, "Vzz_1e21_V_per_m2": -6.43, "asymmetry": 0.67, "Vzz_axis": "at 74° to its shortest bond (to Ba)"}, "Au2": {"isomer_shift_mm_per_s": null, "quadrupole_splitting_mm_per_s": 0.44, "Vzz_1e21_V_per_m2": 3.6, "asymmetry": 1.0}}}, "structure": {"cell": {"a": 21.536, "b": 4.596, "c": 10.001, "beta": 109.88}, "sites": [["Ba", "4i", 0.1612, 0, 0.0959], ["Ba", "4i", 0.1755, 0, 0.5668], ["Ba", "4i", 0.4931, 0, 0.7731], ["Au", "2a", 0, 0, 0], ["Au", "4i", 0.334, 0, 0.6703], ["I", "2c", 0, 0, 0.5], ["Br", "4i", 0.3336, 0, 0.1686]], "relaxed_in": "r²SCAN+rVV10", "starting_structure": "a calculated one from the Alexandria database"}, "ground_state": {"method": "r²SCAN+rVV10", "program": "dft", "energy_above_hull_meV_per_atom": 15, "magnetic_order": "none", "kind_of_order_is_decided_in_this_method": false}, "notes_on_the_results": {"notes": ["The parameters are for atoms at rest. Velocities are for the γ ray of 77.3 keV. The splitting has the sign of eQVzz, for the ground level's tabulated quadrupole moment Q of +547 mb (Stone, IAEA, INDC(NDS)-0833, 2021). A site's number counts its element's sites in the structure's order.", "At Au1 the isomer shift comes out as +8.67 mm/s.", "At Au2 the isomer shift comes out as +8.49 mm/s.", "At Au2 the asymmetry is so near 1 that the quadrupole splitting and Vzz have no sign.", "By Löwdin's projections in the DFT code, Au1's d orbitals hold 9.67 electrons, and dxy + dx²−y² − (dxz + dyz)/2 − dz² is 0.00, with z along the axis of Vzz; Au2's d orbitals hold 9.67 electrons, and dxy + dx²−y² − (dxz + dyz)/2 − dz² is 0.00, with z along the axis of Vzz. These counts move charge from anions to cations, so they compare only between sites with like neighbours, and to about 0.03 electron. A positive imbalance makes Vzz more positive, but uneven p orbitals, which aren't counted, often outweigh it.", "The isomer shift is against a source in Pt, from the density at the nucleus by a straight line that is fitted to the measured shifts of 12 sites. It misses those by nearly a fifth of their range, so the shift isn't given as a value."]}, "run_times": {"this_property": ["r²SCAN+rVV10 single point with electric field gradients (12 atoms, 450 k-points): 2.5 min on 4 vCPUs (Intel Xeon).", "r²SCAN+rVV10 single point with electric field gradients on a coarser k-mesh as a check (12 atoms, 192 k-points): 42 s on 4 vCPUs (Intel Xeon).", "r²SCAN+rVV10 single point (12 atoms, 192 k-points): 26 s on 16 vCPUs (Intel Xeon).", "Together these used 20 vCPU-minutes."]}}